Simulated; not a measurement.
{"formula": "C34H28O16", "space_group": "P-1", "property": "Bader charges", "method": {"name": "r²SCAN+rVV10, with Bader's analysis of the density", "program": "our DFT code", "known_error": "In our tests on over 100 crystals, our DFT code's and VASP's mean charges of an element differed by 0.01 e in the median, and by about 0.3 e at most, in perchlorates, where our DFT code's match a calculation with all the electrons."}, "notes": ["Sites are numbered by element in the order of the structure's list, and are given only where an element's atoms differ by 0.05 e or more.", "A Bader charge is not an oxidation state: in a salt it's usually smaller, and in an alloy it also counts how the atoms share the space.", "Our own script averages the atoms' charges, and gives any maximum of the density on a bond between two like atoms of a non-metal or metalloid to those atoms."], "caution": "The crystal's structure or ground state is in some doubt; see the notes after the results.", "values": {"mean_charges_e": {"C": 0.5, "H": 0.07, "O": -1.18}, "charges_of_unlike_sites_e": {"C1": 1.69, "C2": 0.01, "C3": 0.01, "C4": 0.01, "C5": 0.01, "C6": 1.7, "C7": 1.68, "C8": 0.02, "C9": 1.67, "C10": 0.02, "C11": 0.41, "C12": 0.42, "C13": 0.39, "C14": 0.39, "C15": -0.01, "C16": 0.01, "C17": 0.0, "H1": 0.07, "H2": 0.08, "H3": 0.1, "H4": 0.04, "H5": 0.05, "H6": 0.08, "H7": 0.08, "H8": 0.07, "H9": 0.06, "H10": 0.07, "H11": 0.06, "H12": 0.1, "H13": 0.09, "H14": 0.08, "O1": -1.14, "O2": -1.15, "O3": -1.23, "O4": -1.22, "O5": -1.14, "O6": -1.15, "O7": -1.22, "O8": -1.21}, "mean_basin_volumes_Å3": {"C": 8.3, "H": 6.5, "O": 15.4}}, "structure": {"cell": {"a": 5.693, "b": 11.862, "c": 11.99, "alpha": 115.08, "beta": 96.82, "gamma": 96.09}, "sites": [["C", "2i", 0.0136, 0.0182, 0.2919], ["C", "2i", 0.0165, 0.7007, 0.7832], ["C", "2i", 0.0514, 0.1087, 0.2361], ["C", "2i", 0.0552, 0.7857, 0.7282], ["C", "2i", 0.1334, 0.2785, 0.1312], ["C", "2i", 0.1518, 0.5931, 0.7522], ["C", "2i", 0.1767, 0.3667, 0.0736], ["C", "2i", 0.2043, 0.0823, 0.1451], ["C", "2i", 0.2235, 0.7619, 0.6375], ["C", "2i", 0.2527, 0.1715, 0.0943], ["C", "2i", 0.2694, 0.12, 0.678], ["C", "2i", 0.2897, 0.4362, 0.591], ["C", "2i", 0.3045, 0.5792, 0.116], ["C", "2i", 0.2996, 0.7765, 0.4555], ["C", "2i", 0.3091, 0.9747, 0.1056], ["C", "2i", 0.4164, 0.1521, 0.0137], ["C", "2i", 0.471, 0.954, 0.0226], ["H", "2i", 0.1914, 0.2042, 0.725], ["H", "2i", 0.2005, 0.0748, 0.5775], ["H", "2i", 0.2309, 0.5454, 0.0174], ["H", "2i", 0.2673, 0.3644, 0.6249], ["H", "2i", 0.2359, 0.6637, 0.1718], ["H", "2i", 0.2557, 0.3928, 0.4895], ["H", "2i", 0.2243, 0.821, 0.4], ["H", "2i", 0.2713, 0.906, 0.1413], ["H", "2i", 0.3031, 0.6771, 0.397], ["H", "2i", 0.4696, 0.4925, 0.6289], ["H", "2i", 0.4641, 0.1426, 0.6964], ["H", "2i", 0.4584, 0.2193, 0.9771], ["H", "2i", 0.4792, 0.8267, 0.5067], ["H", "2i", 0.5001, 0.5959, 0.1307], ["O", "2i", 0.1159, 0.5187, 0.6296], ["O", "2i", 0.1398, 0.786, 0.5424], ["O", "2i", 0.1753, 0.9929, 0.3481], ["O", "2i", 0.1674, 0.3312, 0.962], ["O", "2i", 0.216, 0.0333, 0.7305], ["O", "2i", 0.2304, 0.4869, 0.1594], ["O", "2i", 0.2811, 0.5777, 0.8305], ["O", "2i", 0.4119, 0.7258, 0.6486]], "relaxed_in": "r²SCAN+rVV10", "starting_structure": "a measured one from the Crystallography Open Database"}, "ground_state": {"method": "r²SCAN+rVV10", "program": "our DFT code", "energy_above_hull_meV_per_atom": 240, "magnetic_order": "none"}, "notes_on_the_results": {"notes": ["The remaining notes are on the crystal's structure and ground state.", "Its volume ends 7% smaller than in the measured structure from which it began. The calculation leaves out thermal and zero-point expansion.", "In our tests on crystals of molecules, so narrow a gap in r²SCAN+rVV10 was typically 25 to 40% narrower than HSE06's, which may itself be too narrow."]}, "run_times": {"this_property": ["Our DFT code, r²SCAN+rVV10 single point with Bader charges (78 atoms, 63 k-points): 41 s on 16 vCPUs (AMD EPYC)."]}}